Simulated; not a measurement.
{"formula": "Sr4BiI5", "space_group": "C2/m", "property": "point defect", "of": {"defect": "La on Sr's site", "site": ["Sr", "4i", 0.4955, 0, 0.7559]}, "method": {"name": "HSE06 supercell at one k-point, with the atoms held where r²SCAN+rVV10 left them after a search in PBEsol, and corrected for its size", "program": "VASP 6.6.1, with our DFT code for the band gap and the permittivities, and pydefect 0.10.1 for the correction"}, "notes": ["Charges from +1 to −3 were calculated, in a supercell of 50 atoms whose images lie 12.5 Å apart. There, at one mean-value k-point, away from Γ, VASP relaxed 21 defect structures with PBEsol, and then, with r²SCAN+rVV10, the best at each charge that the defect held. A relaxation stops, often at its first step in the second functional, once it is predicted to gain under 4 meV more in the first or 8 meV in the second, and that gain is counted. One that runs out of steps may have up to 50 meV left. The size correction (after Kumagai and Oba) uses a static permittivity of 6.2 to 8.0 by axis. Of two sites it is on the one that is lowest at a charge of +1, by 0.30 eV in PBEsol. Its other charges were started only there, and on another site its levels may differ.", "Where La has a partly filled d or f shell, its levels are less sure, since its structures and spins come from semilocal functionals, and a hybrid too can misplace such a shell.", "Only the nearest neighbours are listed, so longer bonds may be left out.", "The remaining notes are on the crystal's structure and ground state.", "Without spin–orbit coupling, the gap in r²SCAN+rVV10 of a compound of Pb, Bi or Po can be far wider than the real one, as it is in PbTe and Bi₂Te₃.", "With spin–orbit coupling a gap in r²SCAN+rVV10 is usually too narrow, so it needn't be nearer the real one than the gap without."], "caution": "Some of these results are doubtful; see the notes after them.", "structure": {"cell": {"a": 20.584, "b": 4.78, "c": 9.294, "beta": 106.03}, "sites": [["Sr", "4i", 0.1651, 0, 0.1063], ["Sr", "4i", 0.4955, 0, 0.7559], ["Bi", "2a", 0, 0, 0], ["I", "2c", 0, 0, 0.5], ["I", "4i", 0.3322, 0, 0.1509], ["I", "4i", 0.3278, 0, 0.6485]], "relaxed_in": "r²SCAN+rVV10", "starting_structure": "a calculated one from the Open Quantum Materials Database"}, "values": {"host_band_gap_eV": 1.99, "stable_charges": null, "transition_levels": [{"charges": "+1/0", "above_valence_band_eV": null, "below_conduction_band_eV": null}]}, "ground_state": {"method": "r²SCAN+rVV10", "program": "our DFT code", "energy_above_hull_meV_per_atom": 7, "magnetic_order": "none"}, "repeats": [{"of": "the study of a defect in HSE06", "report": ["Where the record gives no value, any figure that this repeat has for it isn't a value either.", "Our DFT code repeated one HSE06 run for each charge that counts, on the structure that was picked from VASP's runs, with its own PAW files. Counting from the valence-band top, it has (+1/0) at 1.57 eV (1.55 eV). VASP's values are in brackets. The gap, the step from the supercell's k-point to the true valence-band top and the permittivity weren't repeated. Our DFT code's orbitals weren't examined, so VASP's runs decide which states count.", "VASP finds no acceptor level, and the states that our DFT code repeated give none.", "The repeat doesn't remove any doubt that the notes give."], "run_times": {"this_calculation": ["Our DFT code, HSE06 single point, 4 runs (50 atoms, 1 k-point): from 2.4 min (charged cell) to 10 min (spin-polarised) on 16 vCPUs (Intel Xeon), summing to 24 min.", "pydefect, finite-size charge corrections, 2 runs: 2 s each on 4 vCPUs (Intel Xeon).", "Our DFT code, r²SCAN+rVV10 single point with band energies (10 atoms, 48 k-points, bands at 26 k-points): 10 s on 16 vCPUs (Intel Xeon).", "Together these used 6.4 vCPU-hours."]}}], "notes_on_the_results": {"notes": ["VASP then ran HSE06 on four of the defect's structures and on the perfect cell, with the atoms held. Those are the states that were stable in r²SCAN or might become so, with any other spin that lay lowest in PBEsol but that neither of the two could hold, and the hybrid hasn't tested any other charge. The valence-band top is the perfect cell's highest level, moved by r²SCAN's step from its k-point to the true top, and the gap of 2.0 eV is HSE06's by our DFT code. These values leave out spin–orbit coupling, which narrows the ground state's gap by 0.28 eV.", "The study in r²SCAN has these doubts. At a charge of 0 the electron settles on La, whose empty 4f levels r²SCAN puts too low, so that charge's energy and levels aren't settled. The hybrid ran only on its structures, so a level beside a charge of 0 isn't settled here either.", "As the Fermi level rises through the gap, the defect's charge seems to go from +1 to 0. (+1/0) isn't settled, and came out 1.55 eV above the valence-band top and 0.43 eV below the conduction-band bottom. No negative state was found to be stable in the gap (but no starting structure put a second electron into the first one's distortion).", "Counting from the valence-band top, the study from r²SCAN+rVV10's energies, in the same gap, has (+1/0) at 1.34 eV. That study's energy at a charge of 0 isn't plain r²SCAN's, whose self-interaction tends to spread a carrier. The trapped electron's energy is taken from its orbital, as calculated in the same structure without that carrier. Not all of that study's levels are settled.", "At a charge of +1, it has 2 Bi at 3.16 Å and 4 I at 3.26 to 3.40 Å, where Sr had 2 Bi at 3.28 Å and 4 I at 3.32 to 3.41 Å. At a charge of 0, with one unpaired electron and 70% of the atoms' spin on one La, it has 2 Bi at 3.24 Å and 4 I at 3.27 to 3.40 Å, where Sr had 2 Bi at 3.28 Å and 4 I at 3.32 to 3.41 Å.", "With self-interaction taken out, the study in r²SCAN traps an electron 0.65 eV from the conduction-band bottom, at a charge of 0. Methods can differ by half an eV or more on such a carrier, even on one structure."], "on_the_method": {"known_error": "Twenty donors' levels were 0.13 eV from measured ones on average, but the eight deeper than 0.1 eV were 0.3 off and the worst 1.2."}}, "run_times": {"this_property": ["Our DFT code, r²SCAN single point, 2 runs (10 atoms): 7 s (24 k-points) and 32 s (96 k-points) on 4 vCPUs.", "Our DFT code, r²SCAN single point with band energies (10 atoms, 24 k-points, bands at 74 k-points): 14 s on 16 vCPUs (Intel Xeon).", "Our DFT code, r²SCAN single point with band energies, 2 runs (10 atoms): 13 s (48 k-points, bands at 4 k-points) and 30 s (24 k-points, bands at 37 k-points) on 4 vCPUs (Intel Xeon).", "Our DFT code, HSE06 single point with band energies (10 atoms, 30 k-points, bands at 2 k-points): 2.5 min on 16 vCPUs (Intel Xeon).", "Our DFT code, r²SCAN DFPT Γ-point phonons, permittivity and Born charges with their ground state (10 atoms, 36 k-points, further k-points of its own for the field's response): 2.2 min on 16 vCPUs (Intel Xeon).", "pydefect, finite-size charge corrections, 31 runs: 1 to 4 s each on 4 vCPUs, summing to 71 s.", "Its runs, timed or not, include those on the perfect crystal, and the semilocal search for the defect's structures."]}}